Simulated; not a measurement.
{"material": "amorphous Si₀.₆Ti₀.₄O₁.₇₁N₀.₁₉ on 4H-SiC", "family": "amorphous insulators on GaN and silicon carbide", "design": {"channel": "4H-SiC", "host": "Si", "guest": "Ti", "share": 0.4, "nitrogen": 0.1}, "what": "one periodic stack of amorphous Si₀.₆Ti₀.₄O₁.₇₁N₀.₁₉ and 4H-SiC(0001), with two interfaces", "formula": "Ti14C120H24N8O70Si141", "method": "Quenched from the melt with the learned potential PET-MAD, and partly relaxed in r²SCAN with the channel's inner planes held. The barriers use this stack's line-up, HSE06 edges for the channel, and dielectric-dependent PBE0 edges for the vibrating glass. The channel is two mirrored halves, whose backs are capped with hydrogen and face each other across a gap.", "check_against_measurements": {"summary": "Barriers for holes were compared with 18 photoemission values from three groups, mostly of simple oxides on GaN. A change of insulator within one group's values was 0.63 eV off, against 1.03 eV for predicting no change, but among the metal oxides alone it was hardly better than predicting no change. Barriers for electrons failed the same check (1.6 eV off, no better than no change), and oxynitrides, the interface's own dipole and the other properties are unchecked.", "properties": {"barrier for holes": {"bar": "missed, with an error in a change of 0.63 eV, where 0.5 was allowed and predicting no change gives 1.03", "least_change_taken_as_resolved": "0.65 eV"}}, "failed": {"barrier for electrons": "an error in a change of 1.63 eV, against a bar of 0.50 and 1.60 for predicting no change"}}, "known_limit": "Against 12 measured cases on GaN and SiC, ten of this method's conduction edges were within about 0.8 eV, as often high as low. MgO's was about 3 eV too low, and that of an oxide of Al and Ti 1.5 eV too high. So a change in the barrier for electrons between insulators was no better than predicting none.", "caveats": ["By our own rule, a cell is partly crystallised if its cations' strongest Bragg peak is over half a perfect crystal's. Glassy ones have 0.15 to 0.4 of it, and some lie between.", "The hybrid's gaps of these glasses can miss those of real films by about 2 eV either way. Silica's is 9.9 eV against a measured 8.9 (Afanas'ev and Stesmans, 2000), and MgO's barriers on GaN are 2.3 eV for holes and 0.1 for electrons, against a measured 1.2 and 2.8 (Supardan and colleagues, 2019)."], "against_photoemission": "This very pair wasn't compared. In the check's SiO₂ on 4H-SiC, the insulator's conduction edge over the channel's valence edge is 0.13 eV above one group's measured value, and the barrier for holes is 0.88 eV above one group's measured value. Nitrogen moves the valence edge, and this design may miss by another amount.", "quench_ps": 13.8, "partly_crystallised": false, "strongest_bragg_peak_of_the_cations": 0.231, "barriers_ev": {"electrons": -0.137, "holes": 3.007}, "r2scan_gap_at_one_k_point_ev": 0.427, "largest_force_left_ev_angstrom": 0.177, "structure_from_learned_potential": {"lattice_angstrom": [[9.228, 5.328, 0.0], [-9.228, 5.328, 0.0], [0.0, 0.0, 46.004]], "sites_fractional": [["Si", 0.0011, 0.5011, 0.5939], ["Si", 0.1645, 0.8349, 0.5957], ["Si", 0.999, 0.9978, 0.597], ["Si", 0.1656, 0.3347, 0.5948], ["Si", 0.3322, 0.6674, 0.5952], ["Si", 0.3326, 0.1699, 0.595], ["Si", 0.4954, 0.4978, 0.5958], ["Si", 0.6609, 0.8356, 0.5978], ["Si", 0.5, 0.0061, 0.597], ["Si", 0.6695, 0.3428, 0.5966], ["Si", 0.8338, 0.6697, 0.5968], ["Si", 0.8359, 0.1712, 0.596], ["C", 0.1666, 0.6695, 0.5819], ["C", 0.3326, 0.0013, 0.5825], ["C", 0.1634, 0.1663, 0.5823], ["C", 0.3315, 0.501, 0.5814], ["C", 0.4981, 0.838, 0.5822], ["C", 0.5015, 0.3348, 0.5814], ["C", 0.6651, 0.6689, 0.5836], ["C", 0.8322, 0.0008, 0.5838], ["C", 0.6678, 0.172, 0.5836], ["C", 0.8346, 0.5043, 0.5819], ["C", 0.9983, 0.834, 0.5815], ["C", 0.9996, 0.3341, 0.5803], ["Si", 0.1667, 0.6674, 0.5409], ["Si", 0.3334, 0.9999, 0.5413], ["Si", 0.1656, 0.1662, 0.5412], ["Si", 0.333, 0.5001, 0.5408], ["Si", 0.4998, 0.8344, 0.5414], ["Si", 0.5007, 0.3336, 0.5409], ["Si", 0.6665, 0.6673, 0.5419], ["Si", 0.8332, 0.9999, 0.5419], ["Si", 0.6667, 0.1678, 0.5417], ["Si", 0.8331, 0.5007, 0.541], ["Si", 0.9993, 0.8332, 0.541], ["Si", 0.9998, 0.3331, 0.5403], ["C", 0.1667, 0.5, 0.5274], ["C", 0.3333, 0.8333, 0.5274], ["C", 0.1667, 1.0, 0.5274], ["C", 0.3333, 0.3333, 0.5274], ["C", 0.5, 0.6667, 0.5274], ["C", 0.5, 0.1667, 0.5274], ["C", 0.6667, 0.5, 0.5274], ["C", 0.8333, 0.8333, 0.5274], ["C", 0.6667, 1.0, 0.5274], ["C", 0.8333, 0.3333, 0.5274], ["C", 0.0, 0.6667, 0.5274], ["C", 0.0, 0.1667, 0.5274], ["Si", 0.1667, 0.5, 0.4862], ["Si", 0.3333, 0.8333, 0.4862], ["Si", 0.1667, 1.0, 0.4862], ["Si", 0.3333, 0.3333, 0.4862], ["Si", 0.5, 0.6667, 0.4862], ["Si", 0.5, 0.1667, 0.4862], ["Si", 0.6667, 0.5, 0.4862], ["Si", 0.8333, 0.8333, 0.4862], ["Si", 0.6667, 1.0, 0.4862], ["Si", 0.8333, 0.3333, 0.4862], ["Si", 0.0, 0.6667, 0.4862], ["Si", 0.0, 0.1667, 0.4862], ["C", 0.1667, 0.6667, 0.4725], ["C", 0.3333, 0.0, 0.4725], ["C", 0.1667, 0.1667, 0.4725], ["C", 0.3333, 0.5, 0.4725], ["C", 0.5, 0.8333, 0.4725], ["C", 0.5, 0.3333, 0.4725], ["C", 0.6667, 0.6667, 0.4725], ["C", 0.8333, 0.0, 0.4725], ["C", 0.6667, 0.1667, 0.4725], ["C", 0.8333, 0.5, 0.4725], ["C", 0.0, 0.8333, 0.4725], ["C", 0.0, 0.3333, 0.4725], ["Si", 0.1667, 0.6667, 0.4315], ["Si", 0.3333, 0.0, 0.4315], ["Si", 0.1667, 0.1667, 0.4315], ["Si", 0.3333, 0.5, 0.4315], ["Si", 0.5, 0.8333, 0.4315], ["Si", 0.5, 0.3333, 0.4315], ["Si", 0.6667, 0.6667, 0.4315], ["Si", 0.8333, 0.0, 0.4315], ["Si", 0.6667, 0.1667, 0.4315], ["Si", 0.8333, 0.5, 0.4315], ["Si", 0.0, 0.8333, 0.4315], ["Si", 0.0, 0.3333, 0.4315], ["C", 1.0, 0.5, 0.4179], ["C", 0.1667, 0.8333, 0.4179], ["C", 0.0, 0.0, 0.4179], ["C", 0.1667, 0.3333, 0.4179], ["C", 0.3333, 0.6667, 0.4179], ["C", 0.3333, 0.1667, 0.4179], ["C", 0.5, 0.5, 0.4179], ["C", 0.6667, 0.8333, 0.4179], ["C", 0.5, 1.0, 0.4179], ["C", 0.6667, 0.3333, 0.4179], ["C", 0.8333, 0.6667, 0.4179], ["C", 0.8333, 0.1667, 0.4179], ["Si", 1.0, 0.5, 0.3768], ["Si", 0.1667, 0.8333, 0.3768], ["Si", 0.0, 0.0, 0.3768], ["Si", 0.1667, 0.3333, 0.3768], ["Si", 0.3333, 0.6667, 0.3768], ["Si", 0.3333, 0.1667, 0.3768], ["Si", 0.5, 0.5, 0.3768], ["Si", 0.6667, 0.8333, 0.3768], ["Si", 0.5, 1.0, 0.3768], ["Si", 0.6667, 0.3333, 0.3768], ["Si", 0.8333, 0.6667, 0.3768], ["Si", 0.8333, 0.1667, 0.3768], ["C", 0.1667, 0.6667, 0.3631], ["C", 0.3333, 0.0, 0.3631], ["C", 0.1667, 0.1667, 0.3631], ["C", 0.3333, 0.5, 0.3631], ["C", 0.5, 0.8333, 0.3631], ["C", 0.5, 0.3333, 0.3631], ["C", 0.6667, 0.6667, 0.3631], ["C", 0.8333, 0.0, 0.3631], ["C", 0.6667, 0.1667, 0.3631], ["C", 0.8333, 0.5, 0.3631], ["C", 0.0, 0.8333, 0.3631], ["C", 0.0, 0.3333, 0.3631], ["H", 0.1667, 0.6667, 0.3398], ["H", 0.3333, 0.0, 0.3398], ["H", 0.1667, 0.1667, 0.3398], ["H", 0.3333, 0.5, 0.3398], ["H", 0.5, 0.8333, 0.3398], ["H", 0.5, 0.3333, 0.3398], ["H", 0.6667, 0.6667, 0.3398], ["H", 0.8333, 0.0, 0.3398], ["H", 0.6667, 0.1667, 0.3398], ["H", 0.8333, 0.5, 0.3398], ["H", 0.0, 0.8333, 0.3398], ["H", 0.0, 0.3333, 0.3398], ["Si", 0.004, 0.5034, 0.0004], ["Si", 0.1665, 0.8421, 0.9995], ["Si", 0.0002, 0.0043, 0.0015], ["Si", 0.1679, 0.3344, 0.0028], ["Si", 0.3315, 0.6657, 0.001], ["Si", 0.3348, 0.1713, 0.0018], ["Si", 0.5062, 0.5104, 0.9985], ["Si", 0.6615, 0.8399, 0.9988], ["Si", 0.4944, 0.9957, 0.0017], ["Si", 0.6678, 0.3313, 0.9982], ["Si", 0.8312, 0.6755, 0.9999], ["Si", 0.8333, 0.1718, 0.0003], ["C", 0.1674, 0.6736, 0.0133], ["C", 0.3329, 0.0033, 0.0146], ["C", 0.1672, 0.1688, 0.0154], ["C", 0.3369, 0.5021, 0.0144], ["C", 0.4969, 0.8319, 0.0147], ["C", 0.5044, 0.34, 0.0117], ["C", 0.6664, 0.6746, 0.014], ["C", 0.8318, 0.0035, 0.0127], ["C", 0.6641, 0.166, 0.0139], ["C", 0.8336, 0.5036, 0.0113], ["C", 0.9994, 0.8362, 0.0142], ["C", 0.9997, 0.3357, 0.0149], ["Si", 0.1668, 0.6684, 0.0546], ["Si", 0.333, 0.0001, 0.0552], ["Si", 0.1667, 0.1669, 0.0556], ["Si", 0.3349, 0.5007, 0.055], ["Si", 0.4997, 0.8325, 0.0552], ["Si", 0.5013, 0.3351, 0.054], ["Si", 0.6663, 0.6684, 0.0546], ["Si", 0.8327, 0.0002, 0.0544], ["Si", 0.6662, 0.1668, 0.0548], ["Si", 0.8332, 0.5005, 0.0539], ["Si", 0.9998, 0.8334, 0.0549], ["Si", 0.9995, 0.3335, 0.0553], ["C", 0.1667, 0.5, 0.0683], ["C", 0.3333, 0.8333, 0.0683], ["C", 0.1667, 1.0, 0.0683], ["C", 0.3333, 0.3333, 0.0683], ["C", 0.5, 0.6667, 0.0683], ["C", 0.5, 0.1667, 0.0683], ["C", 0.6667, 0.5, 0.0683], ["C", 0.8333, 0.8333, 0.0683], ["C", 0.6667, 1.0, 0.0683], ["C", 0.8333, 0.3333, 0.0683], ["C", 0.0, 0.6667, 0.0683], ["C", 0.0, 0.1667, 0.0683], ["Si", 0.1667, 0.5, 0.1095], ["Si", 0.3333, 0.8333, 0.1095], ["Si", 0.1667, 1.0, 0.1095], ["Si", 0.3333, 0.3333, 0.1095], ["Si", 0.5, 0.6667, 0.1095], ["Si", 0.5, 0.1667, 0.1095], ["Si", 0.6667, 0.5, 0.1095], ["Si", 0.8333, 0.8333, 0.1095], ["Si", 0.6667, 1.0, 0.1095], ["Si", 0.8333, 0.3333, 0.1095], ["Si", 0.0, 0.6667, 0.1095], ["Si", 0.0, 0.1667, 0.1095], ["C", 0.1667, 0.6667, 0.1232], ["C", 0.3333, 0.0, 0.1232], ["C", 0.1667, 0.1667, 0.1232], ["C", 0.3333, 0.5, 0.1232], ["C", 0.5, 0.8333, 0.1232], ["C", 0.5, 0.3333, 0.1232], ["C", 0.6667, 0.6667, 0.1232], ["C", 0.8333, 0.0, 0.1232], ["C", 0.6667, 0.1667, 0.1232], ["C", 0.8333, 0.5, 0.1232], ["C", 0.0, 0.8333, 0.1232], ["C", 0.0, 0.3333, 0.1232], ["Si", 0.1667, 0.6667, 0.1642], ["Si", 0.3333, 0.0, 0.1642], ["Si", 0.1667, 0.1667, 0.1642], ["Si", 0.3333, 0.5, 0.1642], ["Si", 0.5, 0.8333, 0.1642], ["Si", 0.5, 0.3333, 0.1642], ["Si", 0.6667, 0.6667, 0.1642], ["Si", 0.8333, 0.0, 0.1642], ["Si", 0.6667, 0.1667, 0.1642], ["Si", 0.8333, 0.5, 0.1642], ["Si", 0.0, 0.8333, 0.1642], ["Si", 0.0, 0.3333, 0.1642], ["C", 1.0, 0.5, 0.1778], ["C", 0.1667, 0.8333, 0.1778], ["C", 0.0, 0.0, 0.1778], ["C", 0.1667, 0.3333, 0.1778], ["C", 0.3333, 0.6667, 0.1778], ["C", 0.3333, 0.1667, 0.1778], ["C", 0.5, 0.5, 0.1778], ["C", 0.6667, 0.8333, 0.1778], ["C", 0.5, 1.0, 0.1778], ["C", 0.6667, 0.3333, 0.1778], ["C", 0.8333, 0.6667, 0.1778], ["C", 0.8333, 0.1667, 0.1778], ["Si", 1.0, 0.5, 0.2189], ["Si", 0.1667, 0.8333, 0.2189], ["Si", 0.0, 0.0, 0.2189], ["Si", 0.1667, 0.3333, 0.2189], ["Si", 0.3333, 0.6667, 0.2189], ["Si", 0.3333, 0.1667, 0.2189], ["Si", 0.5, 0.5, 0.2189], ["Si", 0.6667, 0.8333, 0.2189], ["Si", 0.5, 1.0, 0.2189], ["Si", 0.6667, 0.3333, 0.2189], ["Si", 0.8333, 0.6667, 0.2189], ["Si", 0.8333, 0.1667, 0.2189], ["C", 0.1667, 0.6667, 0.2326], ["C", 0.3333, 0.0, 0.2326], ["C", 0.1667, 0.1667, 0.2326], ["C", 0.3333, 0.5, 0.2326], ["C", 0.5, 0.8333, 0.2326], ["C", 0.5, 0.3333, 0.2326], ["C", 0.6667, 0.6667, 0.2326], ["C", 0.8333, 0.0, 0.2326], ["C", 0.6667, 0.1667, 0.2326], ["C", 0.8333, 0.5, 0.2326], ["C", 0.0, 0.8333, 0.2326], ["C", 0.0, 0.3333, 0.2326], ["H", 0.1667, 0.6667, 0.2559], ["H", 0.3333, 0.0, 0.2559], ["H", 0.1667, 0.1667, 0.2559], ["H", 0.3333, 0.5, 0.2559], ["H", 0.5, 0.8333, 0.2559], ["H", 0.5, 0.3333, 0.2559], ["H", 0.6667, 0.6667, 0.2559], ["H", 0.8333, 0.0, 0.2559], ["H", 0.6667, 0.1667, 0.2559], ["H", 0.8333, 0.5, 0.2559], ["H", 0.0, 0.8333, 0.2559], ["H", 0.0, 0.3333, 0.2559], ["O", 0.162, 0.4548, 0.9192], ["O", 0.1646, 0.7678, 0.7951], ["Ti", 0.0159, 0.4425, 0.8968], ["Si", 0.9339, 0.4346, 0.6964], ["O", 0.4986, 0.71, 0.685], ["N", 0.1718, 0.1507, 0.8561], ["Ti", 0.4975, 0.542, 0.6929], ["O", 0.4591, 0.3883, 0.8588], ["Si", 0.809, 0.6353, 0.8216], ["Si", 0.0072, 0.3423, 0.6427], ["Si", 0.5464, 0.1107, 0.892], ["O", 0.4521, 0.4805, 0.7848], ["Ti", 0.7694, 0.1375, 0.7795], ["O", 0.8857, 0.526, 0.6769], ["O", 0.4334, 0.8018, 0.9171], ["N", 0.6425, 0.8358, 0.9602], ["O", 0.6757, 0.3113, 0.9628], ["O", 0.659, 0.4718, 0.8171], ["O", 0.1655, 0.8751, 0.964], ["O", 0.5862, 0.281, 0.891], ["O", 0.8798, 0.7952, 0.807], ["Si", 0.5493, 0.9144, 0.9408], ["O", 0.4436, 0.166, 0.677], ["O", 0.8806, 0.0633, 0.767], ["Si", 0.3202, 0.2839, 0.8385], ["Si", 0.7304, 0.2038, 0.8388], ["Si", 0.2816, 0.0816, 0.7535], ["O", 0.7175, 0.7152, 0.9148], ["O", 0.795, 0.3066, 0.7134], ["O", 0.8583, 0.3565, 0.9193], ["O", 0.411, 0.0739, 0.7704], ["N", 0.6204, 0.4887, 0.6769], ["O", 0.1712, 0.3471, 0.9676], ["Si", 0.4763, 0.4122, 0.7554], ["Ti", 0.197, 0.0251, 0.8837], ["Si", 0.0678, 0.8928, 0.7153], ["O", 0.4773, 0.4747, 0.63], ["O", 0.3322, 0.6654, 0.6305], ["O", 0.4116, 0.9693, 0.8222], ["Ti", 0.4688, 0.7943, 0.6551], ["O", 0.3855, 0.2066, 0.8168], ["Si", 0.4676, 0.0372, 0.6678], ["N", 0.6282, 0.0827, 0.9225], ["O", 0.6375, 0.8399, 0.6325], ["O", 0.1414, 0.0018, 0.7757], ["O", 0.1728, 0.0714, 0.9198], ["O", 0.3615, 0.8675, 0.6739], ["N", 0.8523, 0.6753, 0.6348], ["Ti", 0.0594, 0.4231, 0.7521], ["O", 0.8272, 0.1804, 0.9648], ["O", 0.5076, 0.0172, 0.633], ["O", 0.2607, 0.385, 0.8235], ["Ti", 0.0265, 0.8052, 0.7802], ["O", 0.0475, 0.5279, 0.7226], ["O", 0.6215, 0.3968, 0.7605], ["O", 0.5354, 0.5437, 0.9628], ["O", 0.1459, 0.3342, 0.6305], ["O", 0.0313, 0.4973, 0.9655], ["Ti", 0.4386, 0.3204, 0.6577], ["O", 0.8153, 0.6991, 0.965], ["Si", 0.0072, 0.8321, 0.6467], ["O", 0.2402, 0.9851, 0.724], ["O", 0.5067, 0.5333, 0.7323], ["N", 0.3592, 0.9928, 0.8891], ["O", 0.1475, 0.8349, 0.6313], ["Ti", 0.7399, 0.4026, 0.7877], ["Si", 0.9502, 0.1011, 0.7338], ["O", 0.6106, 0.0625, 0.6863], ["O", 0.3172, 0.1581, 0.9666], ["O", 0.0301, 0.8423, 0.682], ["Ti", 0.9846, 0.1417, 0.8534], ["Ti", 0.8427, 0.7937, 0.8834], ["O", 0.8603, 0.1968, 0.6315], ["O", 0.6281, 0.0904, 0.8632], ["O", 0.8989, 0.5826, 0.7985], ["O", 0.7913, 0.3672, 0.851], ["Si", 0.1692, 0.0256, 0.9528], ["O", 0.0344, 0.8509, 0.8839], ["O", 0.8662, 0.97, 0.8708], ["O", 0.4768, 0.962, 0.9671], ["O", 0.0985, 0.641, 0.8995], ["O", 0.0658, 0.2744, 0.7367], ["O", 0.0225, 0.0149, 0.9664], ["O", 0.8812, 0.3371, 0.7737], ["O", 0.6557, 0.091, 0.7478], ["Si", 0.7457, 0.235, 0.9419], ["O", 0.8267, 0.0744, 0.7109], ["O", 0.6819, 0.3734, 0.6325], ["O", 0.406, 0.6803, 0.809], ["O", 0.3402, 0.3711, 0.6823], ["O", 0.2779, 0.7239, 0.8556], ["Si", 0.3344, 0.5133, 0.7987], ["O", 0.9905, 0.7685, 0.741], ["Ti", 0.2868, 0.7849, 0.8925], ["Si", 0.4557, 0.1141, 0.8039], ["Si", 0.7593, 0.5184, 0.6553], ["O", 0.019, 0.0109, 0.7221], ["O", 0.0081, 0.3606, 0.6774], ["Si", 0.7129, 0.1313, 0.7135], ["O", 0.3376, 0.2527, 0.7491], ["O", 0.3311, 0.1766, 0.6296], ["O", 0.9976, 0.9699, 0.6326], ["O", 0.2054, 0.4983, 0.7775], ["O", 0.004, 0.2941, 0.8726], ["O", 0.8419, 0.1528, 0.8249], ["O", 0.311, 0.6363, 0.9656], ["Si", 0.172, 0.4871, 0.9532], ["Si", 0.6741, 0.6958, 0.9489], ["N", 0.7818, 0.6329, 0.8585], ["Ti", 0.3073, 0.7764, 0.8181], ["Ti", 0.646, 0.4232, 0.8615], ["N", 0.6435, 0.2028, 0.806], ["O", 0.0053, 0.4833, 0.6291]]}, "structure_after_r2scan": {"lattice_angstrom": [[9.228, 5.328, 0.0], [-9.228, 5.328, 0.0], [0.0, 0.0, 46.004]], "sites_fractional": [["Si", 0.0018, 0.4976, 0.5937], ["Si", 0.1666, 0.8321, 0.5952], ["Si", 0.9997, 0.993, 0.5972], ["Si", 0.1665, 0.3311, 0.594], ["Si", 0.3326, 0.664, 0.5949], ["Si", 0.3329, 0.1668, 0.5948], ["Si", 0.4959, 0.4941, 0.5956], ["Si", 0.6615, 0.8317, 0.5975], ["Si", 0.5012, 0.0031, 0.5965], ["Si", 0.6697, 0.3384, 0.5959], ["Si", 0.8348, 0.6647, 0.5966], ["Si", 0.8358, 0.1671, 0.5953], ["C", 0.1672, 0.6663, 0.5819], ["C", 0.3338, 0.9991, 0.5825], ["C", 0.1635, 0.1624, 0.5822], ["C", 0.3326, 0.4983, 0.5814], ["C", 0.4988, 0.8348, 0.5823], ["C", 0.5018, 0.3317, 0.5813], ["C", 0.6661, 0.6656, 0.5838], ["C", 0.8329, 0.9971, 0.584], ["C", 0.6683, 0.1688, 0.5832], ["C", 0.8352, 0.5004, 0.5818], ["C", 0.9992, 0.8304, 0.5816], ["C", 0.0001, 0.3312, 0.58], ["Si", 0.1668, 0.6668, 0.5409], ["Si", 0.3336, 0.9996, 0.5412], ["Si", 0.1654, 0.1653, 0.5411], ["Si", 0.3332, 0.4997, 0.5408], ["Si", 0.4998, 0.8337, 0.5413], ["Si", 0.5006, 0.333, 0.5409], ["Si", 0.6667, 0.6667, 0.5419], ["Si", 0.8334, 0.9992, 0.5418], ["Si", 0.6668, 0.1673, 0.5414], ["Si", 0.8333, 0.5001, 0.5409], ["Si", 0.9994, 0.8327, 0.541], ["Si", 0.9999, 0.3327, 0.5401], ["C", 0.1667, 0.5, 0.5274], ["C", 0.3333, 0.8333, 0.5274], ["C", 0.1667, 1.0, 0.5274], ["C", 0.3333, 0.3333, 0.5274], ["C", 0.5, 0.6667, 0.5274], ["C", 0.5, 0.1667, 0.5274], ["C", 0.6667, 0.5, 0.5274], ["C", 0.8333, 0.8333, 0.5274], ["C", 0.6667, 1.0, 0.5274], ["C", 0.8333, 0.3333, 0.5274], ["C", 0.0, 0.6667, 0.5274], ["C", 0.0, 0.1667, 0.5274], ["Si", 0.1667, 0.5, 0.4862], ["Si", 0.3333, 0.8333, 0.4862], ["Si", 0.1667, 1.0, 0.4862], ["Si", 0.3333, 0.3333, 0.4862], ["Si", 0.5, 0.6667, 0.4862], ["Si", 0.5, 0.1667, 0.4862], ["Si", 0.6667, 0.5, 0.4862], ["Si", 0.8333, 0.8333, 0.4862], ["Si", 0.6667, 1.0, 0.4862], ["Si", 0.8333, 0.3333, 0.4862], ["Si", 0.0, 0.6667, 0.4862], ["Si", 0.0, 0.1667, 0.4862], ["C", 0.1667, 0.6667, 0.4725], ["C", 0.3333, 0.0, 0.4725], ["C", 0.1667, 0.1667, 0.4725], ["C", 0.3333, 0.5, 0.4725], ["C", 0.5, 0.8333, 0.4725], ["C", 0.5, 0.3333, 0.4725], ["C", 0.6667, 0.6667, 0.4725], ["C", 0.8333, 0.0, 0.4725], ["C", 0.6667, 0.1667, 0.4725], ["C", 0.8333, 0.5, 0.4725], ["C", 0.0, 0.8333, 0.4725], ["C", 0.0, 0.3333, 0.4725], ["Si", 0.1667, 0.6667, 0.4315], ["Si", 0.3333, 0.0, 0.4315], ["Si", 0.1667, 0.1667, 0.4315], ["Si", 0.3333, 0.5, 0.4315], ["Si", 0.5, 0.8333, 0.4315], ["Si", 0.5, 0.3333, 0.4315], ["Si", 0.6667, 0.6667, 0.4315], ["Si", 0.8333, 0.0, 0.4315], ["Si", 0.6667, 0.1667, 0.4315], ["Si", 0.8333, 0.5, 0.4315], ["Si", 0.0, 0.8333, 0.4315], ["Si", 0.0, 0.3333, 0.4315], ["C", 1.0, 0.5, 0.4179], ["C", 0.1667, 0.8333, 0.4179], ["C", 0.0, 0.0, 0.4179], ["C", 0.1667, 0.3333, 0.4179], ["C", 0.3333, 0.6667, 0.4179], ["C", 0.3333, 0.1667, 0.4179], ["C", 0.5, 0.5, 0.4179], ["C", 0.6667, 0.8333, 0.4179], ["C", 0.5, 1.0, 0.4179], ["C", 0.6667, 0.3333, 0.4179], ["C", 0.8333, 0.6667, 0.4179], ["C", 0.8333, 0.1667, 0.4179], ["Si", 1.0, 0.5, 0.3768], ["Si", 0.1667, 0.8333, 0.3768], ["Si", 0.0, 0.0, 0.3768], ["Si", 0.1667, 0.3333, 0.3768], ["Si", 0.3333, 0.6667, 0.3768], ["Si", 0.3333, 0.1667, 0.3768], ["Si", 0.5, 0.5, 0.3768], ["Si", 0.6667, 0.8333, 0.3768], ["Si", 0.5, 1.0, 0.3768], ["Si", 0.6667, 0.3333, 0.3768], ["Si", 0.8333, 0.6667, 0.3768], ["Si", 0.8333, 0.1667, 0.3768], ["C", 0.1667, 0.6667, 0.3631], ["C", 0.3333, 0.0, 0.3631], ["C", 0.1667, 0.1667, 0.3631], ["C", 0.3333, 0.5, 0.3631], ["C", 0.5, 0.8333, 0.3631], ["C", 0.5, 0.3333, 0.3631], ["C", 0.6667, 0.6667, 0.3631], ["C", 0.8333, 0.0, 0.3631], ["C", 0.6667, 0.1667, 0.3631], ["C", 0.8333, 0.5, 0.3631], ["C", 0.0, 0.8333, 0.3631], ["C", 0.0, 0.3333, 0.3631], ["H", 0.1667, 0.6667, 0.3398], ["H", 0.3333, 0.0, 0.3398], ["H", 0.1667, 0.1667, 0.3398], ["H", 0.3333, 0.5, 0.3398], ["H", 0.5, 0.8333, 0.3398], ["H", 0.5, 0.3333, 0.3398], ["H", 0.6667, 0.6667, 0.3398], ["H", 0.8333, 0.0, 0.3398], ["H", 0.6667, 0.1667, 0.3398], ["H", 0.8333, 0.5, 0.3398], ["H", 0.0, 0.8333, 0.3398], ["H", 0.0, 0.3333, 0.3398], ["Si", 0.003, 0.5019, 0.0001], ["Si", 0.1663, 0.8396, 0.9996], ["Si", 0.0003, 0.0025, 0.0011], ["Si", 0.1671, 0.3331, 0.002], ["Si", 0.331, 0.664, 0.0012], ["Si", 0.3346, 0.1693, 0.0015], ["Si", 0.5045, 0.5063, 0.9988], ["Si", 0.6623, 0.8368, 0.9989], ["Si", 0.4947, 0.9935, 0.0014], ["Si", 0.6678, 0.3284, 0.9974], ["Si", 0.8309, 0.6724, 0.9997], ["Si", 0.8331, 0.1695, 1.0], ["C", 0.1667, 0.6716, 0.0133], ["C", 0.3334, 0.0016, 0.0144], ["C", 0.167, 0.1681, 0.0149], ["C", 0.3359, 0.4999, 0.0142], ["C", 0.4973, 0.8302, 0.0145], ["C", 0.5044, 0.3372, 0.0115], ["C", 0.6661, 0.6715, 0.014], ["C", 0.8322, 0.0018, 0.0125], ["C", 0.664, 0.1641, 0.0134], ["C", 0.8328, 0.5013, 0.011], ["C", 0.9987, 0.8342, 0.0139], ["C", 0.9992, 0.3341, 0.0144], ["Si", 0.1666, 0.6681, 0.0546], ["Si", 0.3332, 0.9998, 0.055], ["Si", 0.1666, 0.167, 0.0554], ["Si", 0.3346, 0.5001, 0.0549], ["Si", 0.4997, 0.8321, 0.0551], ["Si", 0.5013, 0.3343, 0.054], ["Si", 0.6662, 0.6679, 0.0547], ["Si", 0.8328, 1.0, 0.0544], ["Si", 0.666, 0.1663, 0.0545], ["Si", 0.833, 0.5, 0.0538], ["Si", 0.9996, 0.833, 0.0548], ["Si", 0.9994, 0.3331, 0.055], ["C", 0.1667, 0.5, 0.0683], ["C", 0.3333, 0.8333, 0.0683], ["C", 0.1667, 1.0, 0.0683], ["C", 0.3333, 0.3333, 0.0683], ["C", 0.5, 0.6667, 0.0683], ["C", 0.5, 0.1667, 0.0683], ["C", 0.6667, 0.5, 0.0683], ["C", 0.8333, 0.8333, 0.0683], ["C", 0.6667, 1.0, 0.0683], ["C", 0.8333, 0.3333, 0.0683], ["C", 0.0, 0.6667, 0.0683], ["C", 0.0, 0.1667, 0.0683], ["Si", 0.1667, 0.5, 0.1095], ["Si", 0.3333, 0.8333, 0.1095], ["Si", 0.1667, 1.0, 0.1095], ["Si", 0.3333, 0.3333, 0.1095], ["Si", 0.5, 0.6667, 0.1095], ["Si", 0.5, 0.1667, 0.1095], ["Si", 0.6667, 0.5, 0.1095], ["Si", 0.8333, 0.8333, 0.1095], ["Si", 0.6667, 1.0, 0.1095], ["Si", 0.8333, 0.3333, 0.1095], ["Si", 0.0, 0.6667, 0.1095], ["Si", 0.0, 0.1667, 0.1095], ["C", 0.1667, 0.6667, 0.1232], ["C", 0.3333, 0.0, 0.1232], ["C", 0.1667, 0.1667, 0.1232], ["C", 0.3333, 0.5, 0.1232], ["C", 0.5, 0.8333, 0.1232], ["C", 0.5, 0.3333, 0.1232], ["C", 0.6667, 0.6667, 0.1232], ["C", 0.8333, 0.0, 0.1232], ["C", 0.6667, 0.1667, 0.1232], ["C", 0.8333, 0.5, 0.1232], ["C", 0.0, 0.8333, 0.1232], ["C", 0.0, 0.3333, 0.1232], ["Si", 0.1667, 0.6667, 0.1642], ["Si", 0.3333, 0.0, 0.1642], ["Si", 0.1667, 0.1667, 0.1642], ["Si", 0.3333, 0.5, 0.1642], ["Si", 0.5, 0.8333, 0.1642], ["Si", 0.5, 0.3333, 0.1642], ["Si", 0.6667, 0.6667, 0.1642], ["Si", 0.8333, 0.0, 0.1642], ["Si", 0.6667, 0.1667, 0.1642], ["Si", 0.8333, 0.5, 0.1642], ["Si", 0.0, 0.8333, 0.1642], ["Si", 0.0, 0.3333, 0.1642], ["C", 1.0, 0.5, 0.1778], ["C", 0.1667, 0.8333, 0.1778], ["C", 0.0, 0.0, 0.1778], ["C", 0.1667, 0.3333, 0.1778], ["C", 0.3333, 0.6667, 0.1778], ["C", 0.3333, 0.1667, 0.1778], ["C", 0.5, 0.5, 0.1778], ["C", 0.6667, 0.8333, 0.1778], ["C", 0.5, 1.0, 0.1778], ["C", 0.6667, 0.3333, 0.1778], ["C", 0.8333, 0.6667, 0.1778], ["C", 0.8333, 0.1667, 0.1778], ["Si", 1.0, 0.5, 0.2189], ["Si", 0.1667, 0.8333, 0.2189], ["Si", 0.0, 0.0, 0.2189], ["Si", 0.1667, 0.3333, 0.2189], ["Si", 0.3333, 0.6667, 0.2189], ["Si", 0.3333, 0.1667, 0.2189], ["Si", 0.5, 0.5, 0.2189], ["Si", 0.6667, 0.8333, 0.2189], ["Si", 0.5, 1.0, 0.2189], ["Si", 0.6667, 0.3333, 0.2189], ["Si", 0.8333, 0.6667, 0.2189], ["Si", 0.8333, 0.1667, 0.2189], ["C", 0.1667, 0.6667, 0.2326], ["C", 0.3333, 0.0, 0.2326], ["C", 0.1667, 0.1667, 0.2326], ["C", 0.3333, 0.5, 0.2326], ["C", 0.5, 0.8333, 0.2326], ["C", 0.5, 0.3333, 0.2326], ["C", 0.6667, 0.6667, 0.2326], ["C", 0.8333, 0.0, 0.2326], ["C", 0.6667, 0.1667, 0.2326], ["C", 0.8333, 0.5, 0.2326], ["C", 0.0, 0.8333, 0.2326], ["C", 0.0, 0.3333, 0.2326], ["H", 0.1667, 0.6667, 0.2559], ["H", 0.3333, 0.0, 0.2559], ["H", 0.1667, 0.1667, 0.2559], ["H", 0.3333, 0.5, 0.2559], ["H", 0.5, 0.8333, 0.2559], ["H", 0.5, 0.3333, 0.2559], ["H", 0.6667, 0.6667, 0.2559], ["H", 0.8333, 0.0, 0.2559], ["H", 0.6667, 0.1667, 0.2559], ["H", 0.8333, 0.5, 0.2559], ["H", 0.0, 0.8333, 0.2559], ["H", 0.0, 0.3333, 0.2559], ["O", 0.1698, 0.4769, 0.9184], ["O", 0.1886, 0.7545, 0.8008], ["Ti", 0.0155, 0.4181, 0.8934], ["Si", 0.9424, 0.418, 0.6965], ["O", 0.5006, 0.6951, 0.6858], ["N", 0.165, 0.0955, 0.8554], ["Ti", 0.5056, 0.5318, 0.6951], ["O", 0.4538, 0.3409, 0.8512], ["Si", 0.8281, 0.6091, 0.8219], ["Si", 0.008, 0.3345, 0.6416], ["Si", 0.5398, 0.0857, 0.8915], ["O", 0.4578, 0.4325, 0.7861], ["Ti", 0.7737, 0.1029, 0.7806], ["O", 0.8787, 0.4997, 0.6784], ["O", 0.4375, 0.7893, 0.9176], ["N", 0.6437, 0.8287, 0.96], ["O", 0.6767, 0.3065, 0.9617], ["O", 0.6775, 0.4497, 0.8159], ["O", 0.1658, 0.8715, 0.9638], ["O", 0.5779, 0.2551, 0.8891], ["O", 0.9006, 0.7691, 0.807], ["Si", 0.5511, 0.906, 0.9413], ["O", 0.453, 0.1624, 0.676], ["O", 0.885, 0.0326, 0.767], ["Si", 0.3116, 0.212, 0.8351], ["Si", 0.7327, 0.1746, 0.8394], ["Si", 0.2966, 0.0616, 0.7512], ["O", 0.7019, 0.6887, 0.9146], ["O", 0.8205, 0.2859, 0.7165], ["O", 0.8604, 0.3457, 0.9176], ["O", 0.4277, 0.0532, 0.7669], ["N", 0.626, 0.4854, 0.6764], ["O", 0.1687, 0.3473, 0.9665], ["Si", 0.4954, 0.3881, 0.755], ["Ti", 0.1844, 0.9836, 0.8862], ["Si", 0.0747, 0.8611, 0.7154], ["O", 0.4776, 0.469, 0.63], ["O", 0.333, 0.6605, 0.6305], ["O", 0.4801, 0.918, 0.8071], ["Ti", 0.4723, 0.7801, 0.6553], ["O", 0.3759, 0.1155, 0.8191], ["Si", 0.479, 0.0343, 0.6671], ["N", 0.6293, 0.072, 0.9218], ["O", 0.6379, 0.8331, 0.6326], ["O", 0.1601, 0.9799, 0.7744], ["O", 0.1778, 0.0643, 0.9194], ["O", 0.3766, 0.865, 0.6745], ["N", 0.8584, 0.6646, 0.6348], ["Ti", 0.0602, 0.3816, 0.7489], ["O", 0.827, 0.175, 0.9643], ["O", 0.5127, 0.015, 0.6325], ["O", 0.2349, 0.2898, 0.8164], ["Ti", 0.052, 0.7857, 0.7815], ["O", 0.0632, 0.5077, 0.7221], ["O", 0.6402, 0.3708, 0.7596], ["O", 0.5316, 0.5352, 0.9631], ["O", 0.1473, 0.3283, 0.6296], ["O", 0.0292, 0.4975, 0.9649], ["Ti", 0.4422, 0.3154, 0.6569], ["O", 0.8133, 0.6924, 0.9646], ["Si", 0.0113, 0.822, 0.6464], ["O", 0.2478, 0.9668, 0.7217], ["O", 0.5307, 0.5203, 0.7346], ["N", 0.3517, 0.9614, 0.8894], ["O", 0.1534, 0.8311, 0.6309], ["Ti", 0.7594, 0.3773, 0.7871], ["Si", 0.9452, 0.0607, 0.733], ["O", 0.6242, 0.0658, 0.6861], ["O", 0.3172, 0.1561, 0.9663], ["O", 0.0334, 0.8172, 0.6818], ["Ti", 0.9869, 0.1066, 0.8538], ["Ti", 0.8363, 0.7598, 0.885], ["O", 0.8599, 0.1908, 0.6308], ["O", 0.6142, 0.0604, 0.8618], ["O", 0.9197, 0.5548, 0.7998], ["O", 0.7973, 0.337, 0.8521], ["Si", 0.1702, 0.0219, 0.9529], ["O", 0.0215, 0.8093, 0.8921], ["O", 0.8657, 0.9363, 0.8709], ["O", 0.4784, 0.9578, 0.9667], ["O", 0.1007, 0.6042, 0.8812], ["O", 0.0635, 0.233, 0.7325], ["O", 0.0232, 0.0125, 0.9658], ["O", 0.894, 0.3029, 0.7744], ["O", 0.6671, 0.069, 0.7483], ["Si", 0.7463, 0.2287, 0.9411], ["O", 0.8188, 0.0331, 0.7105], ["O", 0.6811, 0.3666, 0.6322], ["O", 0.3691, 0.5901, 0.814], ["O", 0.3492, 0.3647, 0.6836], ["O", 0.3622, 0.7518, 0.8566], ["Si", 0.3192, 0.4401, 0.7971], ["O", 0.0168, 0.7403, 0.7423], ["Ti", 0.2937, 0.7556, 0.891], ["Si", 0.4732, 0.0655, 0.8003], ["Si", 0.764, 0.5084, 0.6553], ["O", 0.0067, 0.9617, 0.7233], ["O", 0.0122, 0.3457, 0.6763], ["Si", 0.7223, 0.1103, 0.7139], ["O", 0.3562, 0.2323, 0.7461], ["O", 0.3307, 0.1733, 0.6296], ["O", 0.9985, 0.9594, 0.633], ["O", 0.2138, 0.445, 0.7722], ["O", 0.0145, 0.2614, 0.8738], ["O", 0.8425, 0.1195, 0.8264], ["O", 0.31, 0.6363, 0.9657], ["Si", 0.1707, 0.4892, 0.9531], ["Si", 0.6695, 0.6848, 0.9492], ["N", 0.7862, 0.6045, 0.8584], ["Ti", 0.335, 0.7404, 0.818], ["Ti", 0.6433, 0.392, 0.8592], ["N", 0.6558, 0.184, 0.806], ["O", 0.0057, 0.4769, 0.6291]]}, "definitions": "The barrier for holes is the channel's valence edge less the insulator's, and that for electrons is the insulator's conduction edge less the channel's. By our own rule, the glass's valence edge passes over one filled level for every 20 anions, which in oxides usually puts it 0.2 to 0.7 eV under the highest, and with nitrogen can put it further. Its conduction edge passes over up to as many empty levels that are spread over fewer than ten atoms.", "run_times": ["r²SCAN and HSE06 on the channel's crystal (8 atoms): 8 s on 16 vCPUs (Intel Xeon).", "melt, quench and vibrations of the glass with PET-MAD, 6 runs (116 atoms): 1,697 to 2,317 s each on 4 vCPUs (AMD EPYC, Intel Xeon).", "r²SCAN relaxation of the glass in the DFT code, 6 runs (116 atoms): 208 to 825 s each on 16 vCPUs (AMD EPYC, Intel Xeon).", "levels of the glass in the DFT code, once with HSE06 and twice with dielectric-dependent PBE0, 6 runs (116 atoms): 332 to 835 s each on 16 vCPUs (AMD EPYC, Intel Xeon).", "melt and quench of the insulator on the channel with PET-MAD, 10 runs (281 atoms): 696 to 1,962 s each on 16 vCPUs (AMD EPYC, Intel Xeon).", "r²SCAN relaxation of the stack in the DFT code, 10 runs (377 atoms): 299 to 570 s each on 16 vCPUs (Intel Xeon)."]}